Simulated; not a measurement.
{"formula": "BaIn4Ga", "space_group": "Cmcm", "property": "relaxed structure and formation energy", "method": {"name": "r²SCAN", "program": "dft", "known_error": "On alloys and other crystals with few anions or none in our tests, it missed measured formation enthalpies by 0.05 eV per atom and volumes by 1.5% on average. Its competing phases and elements may have used any of our builds. Put on one zero, their energies agreed within 0.13 meV per atom in nine of ten, but about one magnetic run in fifty ended in another state."}, "notes": ["A learned potential took the relaxation's first steps, and DFT finished it. No distortion of lower symmetry was looked for, except any that an order of spins or orbitals brings, so the crystal may be unstable against one.", "The hull is built from a list of measured and predicted phases of these elements, in the same method. Most of those were relaxed by a learned potential and then loosely by DFT, which in a few left the potential's cell as it was.", "The states at the Fermi level are averaged over about 0.1 eV.", "A label such as In1 counts that element's sites, in the structure's order.", "The formation energy is relative to bcc Ba, tetragonal In and α-Ga.", "Our list of phases has no other structure of this formula, so none was compared."], "structure": {"cell": {"a": 4.96, "b": 18.065, "c": 7.484}, "sites": [["Ba", "4c", 0, 0.3773, 0.25], ["In", "4a", 0, 0, 0], ["In", "4c", 0, 0.566, 0.25], ["In", "8f", 0, 0.1787, 0.0514], ["Ga", "4c", 0, 0.7211, 0.25]], "relaxed_in": "r²SCAN", "before_relaxation": {"source": "a calculated one from the Alexandria database", "space_group": "Cmcm", "cell": {"a": 4.764, "b": 18.594, "c": 7.824}, "sites": [["Ba", "4c", 0, 0.3811, 0.25], ["In", "4a", 0, 0, 0], ["In", "4c", 0, 0.571, 0.25], ["In", "8f", 0, 0.1771, 0.0543], ["Ga", "4c", 0, 0.73, 0.25]]}}, "values": {"formation_energy_eV_per_atom": -0.328, "energy_above_hull_meV_per_atom": 101, "cohesive_energy_eV_per_atom": 2.74, "band_gap_eV": 0.0, "states_at_fermi_level_per_eV_per_atom": 0.43, "unenhanced_sommerfeld_coefficient_mJ_per_K2_per_mol_of_atoms": 1.02, "density_g_per_cm3": 6.6, "volume_Å3_per_atom": 27.94, "magnetic_order": "none", "dimensions_of_bonding": 3, "is_polar": false, "nearest_neighbours_Å": {"In–Ga": 2.8, "In–In": 2.97, "Ba–In": 3.41}, "neighbours": {"Ba": "13 In at 3.41 to 3.88 Å and 2 Ga at 3.76 Å", "In1": "6 In (2 at 3.25 and 4 at 3.33 Å) and 4 Ba at 3.82 Å [2 more In at 3.74 Å]", "In2": "1 Ga at 2.80 Å, 8 In (4 at 3.33 and 4 at 3.54 Å) and 3 Ba (1 at 3.41 and 2 at 3.88 Å)", "In3": "3 Ga (1 at 2.89 and 2 at 2.99 Å), 6 In at 2.97 to 3.66 Å and 3 Ba (2 at 3.50 and 1 at 3.88 Å)", "Ga": "7 In (1 at 2.80, 2 at 2.89 and 4 at 2.99 Å) and 2 Ba at 3.76 Å"}, "lowest_mixture_of_other_formulas": [{"formula": "BaIn7", "space_group": "P4/mmm", "share_of_atoms": 0.444, "formation_energy_eV_per_atom": -0.326, "structure_is_by_analogy": true}, {"formula": "BaIn4", "space_group": "I4/mmm", "share_of_atoms": 0.347, "formation_energy_eV_per_atom": -0.513, "structure_is_from": "the Materials Project"}, {"formula": "BaGa4", "space_group": "I4/mmm", "share_of_atoms": 0.208, "formation_energy_eV_per_atom": -0.509, "structure_is_from": "the Materials Project"}], "energy_above_that_mixture_meV_per_atom": 101}, "notes_on_the_results": {"notes": ["No moments survive from a start with parallel spins."]}, "run_times": {"relaxation_and_ground_state": ["The learned potential PET-MAD, first guess at the structure, which DFT may not use (12 atoms): 10 s on 4 vCPUs (Intel Xeon).", "r²SCAN single point, 2 runs (12 atoms): 12 s (135 k-points, light settings) and 18 s (36 k-points, spin-polarised) on 4 vCPUs (AMD EPYC).", "r²SCAN single point, 2 runs (12 atoms): 7 s (320 k-points) and 10 s (135 k-points, spin-polarised, light settings) on 16 vCPUs (AMD EPYC).", "r²SCAN relaxation, 2 runs (12 atoms): 12 s (144 k-points, 5 steps) and 25 s (320 k-points, 7 steps) on 16 vCPUs (AMD EPYC).", "r²SCAN single point with band energies (12 atoms, 160 k-points, bands at 152 k-points): 19 s on 16 vCPUs (AMD EPYC).", "Together these used 22 vCPU-minutes."]}}